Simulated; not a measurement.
{"material": "amorphous SiO₂/largely crystalline HfO₂ with an oxide layer of 50% Cs and 50% Hg", "family": "dipole layers between amorphous silica and largely crystalline hafnia", "design": {"dopant": "Hg", "codopant": "Cs", "share": 50}, "added_cations_1e14_per_cm2": {"Cs": 3.63, "Hg": 3.63}, "method": "Learned potentials made this structure. NEP89 quenched the two films, and PET-MAD relaxed them, and then, with every mass set to 25 u, melted the middle of the stack at 5000 K, held it at 3200 K for 4.5 ps, cooled it to 1400 K in 9 ps and then to 100 K, and relaxed it. r²SCAN at 500 eV (PAW, Γ point, dipole correction) then relaxed it for up to 12 steps, towards 0.12 eV/Å. Atoms tagged 0 stayed where the potentials put them, and those tagged 2 moved as one body. The undoped stacks' and crystalline oxides' values were calculated beforehand in the DFT code, with the same PAW files. A threshold shift is the vacuum step of a blank, which is the same stack with a layer of HfO₂, less this stack's.", "check_against_measurements": "This method missed its check: for six elements, differences between mean shifts were 0.32 V off, where 0.25 was allowed and predicting no change gives 0.44. That supports a large change's direction, and not its size. The other quantities are unchecked. No measured shift was compared for Cs. No measured shift was compared for Hg.", "limits": "There is no silicon channel, gate metal or fixed charge, and the layer was put at the interface by hand. The potentials have no explicit long-range electrostatics. PET-MAD's energies favour large dipoles more than r²SCAN's do, so it probably exaggerates differences between layers. The slab's free faces can set its gap. The melt's height is fixed by an assumed volume for each oxide, which the added thickness mostly repeats.", "note": "This is one small glass. Its step scatters from glass to glass by 0.6 to 1.2 V, depending on the layer, so only the mean of many is a prediction. A state's shares are as the DFT code divides it among the atoms, and another division would give other shares.", "zero_of_the_shifts": "The blank only adds HfO₂ to HfO₂, which should shift nothing, yet its vacuum step lies 0.26 ± 0.05 V from that of the stack with no layer, for an unknown cause. So the zero of these shifts is unsure by about that much, and those from the blank were mostly more negative than the measured ones.", "threshold_shift_of_all_cells_V": {"mean": -1.656, "standard_error": 0.107, "cells": 99, "mean_from_the_stack_with_no_layer": -1.392}, "left_out_of_the_mean_because": "the gap was under 0.2 eV", "r2SCAN": {"vacuum_step_hafnia_less_silica_eV": -1.857, "slab_gap_eV": 0.007, "highest_filled_state_shares": {"O": 0.91, "Si": 0.03, "Hf": 0.01, "Cs": 0.01, "Hg": 0.05}, "lowest_empty_state_shares": {"O": 0.93, "Si": 0.0, "Hf": 0.04, "Cs": 0.0, "Hg": 0.02}, "threshold_shift_V": -0.039, "largest_force_left_eV_per_angstrom": 0.078, "dopants": {"Cs": {"effective_coordination_number": 7.12, "oxygen_bond_angstrom": 3.12, "share_of_its_oxygens_on_Si": 0.82, "share_of_its_oxygens_on_Hf": 0.25}, "Hg": {"effective_coordination_number": 1.78, "oxygen_bond_angstrom": 2.096, "share_of_its_oxygens_on_Si": 0.86, "share_of_its_oxygens_on_Hf": 0.14}}, "Si_O_Si_bridges": 45, "oxygens_on_one_Si": 9, "O_O_bonds": 0}, "structure_from_the_learned_potentials": {"cell_angstrom": [10.5, 10.5, 30.0], "elements": "O O O O Si Si O Si Si Si Si O O Si O O O O Si O O O Si O O O Si Si O Si Si Si Si O O O O Si O O O Si O Si O O O O Si O O O O O O Si Si O Si O O O O O Si O O O O Si O O Hf O O O O O O O O O O O O O O Hf O Hf O Hf O O Hf O O O O O Hf Hf O Hf O O O O O Hf O Hf Hf Hf O Hf O Hf O Hf O O O O O O Hf Hf Hf O Hf O O O Hf Hf Hf O O O O Hf Hf O Cs Hg O Cs Hg Hg O O O Hg O Cs Cs O", "tags": "11100110101111110100100100100100010101110111101110000011010011101010010111211112112221122211221212112121222222211222121212121112221211212112111211111111111111", "positions_angstrom": [[1.424, 2.63, 8.936], [8.106, 4.398, 12.728], [0.059, 7.849, 14.142], [1.158, 9.436, 7.373], [10.282, 9.322, 8.179], [7.817, 5.551, 13.81], [3.164, 8.824, 17.038], [3.871, 9.848, 6.687], [1.419, 1.718, 10.271], [7.702, 5.45, 6.639], [3.892, 0.195, 9.559], [3.823, 6.762, 10.882], [1.671, 3.075, 11.199], [0.857, 8.813, 13.036], [6.183, 7.709, 11.106], [7.868, 3.534, 10.266], [6.388, 6.367, 6.44], [1.768, 9.811, 13.922], [8.786, 3.986, 9.032], [4.925, 8.612, 6.517], [10.214, 4.452, 9.533], [4.45, 1.598, 9.009], [5.206, 7.167, 7.2], [7.933, 9.677, 10.498], [5.641, 7.363, 8.765], [8.546, 9.056, 5.599], [2.464, 6.478, 11.7], [4.771, 2.083, 7.496], [7.656, 3.997, 5.904], [1.336, 4.166, 9.875], [1.164, 9.407, 5.761], [3.706, 4.853, 8.096], [9.131, 0.048, 6.002], [4.85, 5.041, 9.252], [3.899, 6.18, 7.16], [6.459, 5.323, 14.631], [9.299, 10.493, 7.632], [7.01, 3.916, 11.556], [6.34, 10.189, 12.448], [2.796, 5.876, 13.199], [9.624, 7.906, 7.719], [9.461, 10.371, 11.005], [1.391, 5.498, 11.02], [7.17, 1.094, 12.699], [5.114, 9.953, 10.28], [0.422, 7.996, 5.353], [10.466, 1.139, 10.624], [10.121, 9.505, 12.274], [5.298, 6.427, 10.192], [3.931, 3.467, 7.264], [6.352, 2.299, 7.363], [4.395, 0.877, 6.452], [0.125, 0.099, 5.296], [2.744, 9.601, 5.503], [8.616, 0.977, 12.071], [4.074, 7.695, 17.72], [9.46, 7.758, 6.083], [2.572, 0.55, 10.446], [7.792, 2.586, 6.71], [8.871, 6.288, 5.863], [7.22, 1.225, 14.348], [6.085, 5.23, 11.336], [8.011, 7.098, 13.237], [8.246, 1.367, 5.72], [6.412, 9.31, 11.013], [8.867, 2.793, 7.921], [4.133, 6.188, 17.069], [2.251, 5.004, 8.794], [7.91, 5.144, 8.244], [9.051, 7.452, 14.495], [3.472, 9.816, 8.275], [10.291, 9.4, 9.768], [1.859, 2.399, 19.238], [5.685, 9.334, 20.838], [1.444, 9.424, 24.701], [3.143, 5.969, 21.14], [3.195, 4.448, 19.189], [4.269, 3.6, 15.375], [5.638, 5.899, 20.438], [6.686, 5.926, 24.704], [3.117, 9.388, 20.996], [0.668, 4.292, 19.062], [1.758, 7.674, 22.885], [9.502, 9.429, 24.652], [9.498, 5.933, 24.659], [5.892, 0.651, 19.008], [0.339, 2.414, 20.7], [5.539, 0.676, 24.273], [4.289, 4.183, 22.691], [8.131, 5.929, 23.182], [5.498, 8.158, 18.446], [4.642, 7.576, 20.644], [4.289, 0.676, 22.686], [7.014, 4.178, 22.888], [4.023, 4.104, 17.303], [7.013, 0.677, 22.888], [3.216, 7.499, 19.155], [4.245, 5.936, 24.65], [8.451, 5.939, 21.029], [0.378, 5.954, 20.993], [5.543, 4.178, 24.276], [4.513, 0.669, 20.536], [7.013, 7.678, 22.891], [4.613, 4.206, 20.594], [1.762, 0.676, 22.884], [9.541, 0.678, 22.698], [9.5, 2.427, 24.653], [6.688, 9.428, 24.704], [1.759, 4.18, 22.879], [2.877, 9.425, 23.168], [4.246, 9.429, 24.641], [9.784, 0.683, 20.529], [1.851, 9.443, 19.362], [0.296, 0.676, 24.279], [9.54, 4.18, 22.699], [5.538, 7.677, 24.277], [0.715, 7.638, 19.033], [0.297, 4.176, 24.28], [8.42, 3.769, 18.969], [0.294, 7.675, 24.283], [0.39, 9.442, 20.77], [1.443, 5.922, 24.702], [8.343, 9.467, 21.07], [1.443, 2.43, 24.696], [3.118, 0.637, 19.129], [3.135, 2.452, 20.947], [7.109, 2.339, 19.397], [2.879, 5.927, 23.171], [8.129, 9.428, 23.18], [4.246, 2.428, 24.64], [9.634, 4.195, 20.511], [6.687, 2.427, 24.7], [5.688, 2.469, 20.856], [0.679, 0.627, 18.888], [8.131, 2.427, 23.179], [9.631, 7.657, 20.525], [2.878, 2.429, 23.166], [5.551, 3.551, 18.468], [8.338, 2.358, 21.08], [9.541, 7.674, 22.698], [8.273, 8.455, 15.473], [1.727, 5.934, 19.612], [7.104, 9.472, 19.383], [4.288, 7.676, 22.688], [1.076, 3.59, 13.928], [6.21, 8.851, 14.908], [2.474, 2.874, 17.369], [10.076, 0.177, 16.115], [5.741, 2.413, 14.919], [3.655, 9.237, 14.639], [8.435, 8.064, 18.96], [8.375, 0.653, 19.025], [6.4, 2.496, 12.154], [4.646, 5.661, 13.831], [9.042, 5.809, 14.914], [7.409, 5.917, 17.522], [9.179, 6.908, 10.587], [1.699, 7.896, 12.01]]}, "structure_after_r2SCAN": {"cell_angstrom": [10.5, 10.5, 30.0], "elements": "O O O O Si Si O Si Si Si Si O O Si O O O O Si O O O Si O O O Si Si O Si Si Si Si O O O O Si O O O Si O Si O O O O Si O O O O O O Si Si O Si O O O O O Si O O O O Si O O Hf O O O O O O O O O O O O O O Hf O Hf O Hf O O Hf O O O O O Hf Hf O Hf O O O O O Hf O Hf Hf Hf O Hf O Hf O Hf O O O O O O Hf Hf Hf O Hf O O O Hf Hf Hf O O O O Hf Hf O Cs Hg O Cs Hg Hg O O O Hg O Cs Cs O", "tags": "11100110101111110100100100100100010101110111101110000011010011101010010111211112112221122211221212112121222222211222121212121112221211212112111211111111111111", "positions_angstrom": [[1.417, 2.628, 8.921], [8.074, 4.423, 12.744], [-0.051, 7.661, 13.953], [1.158, 9.436, 7.373], [10.282, 9.322, 8.179], [7.678, 5.534, 13.847], [2.651, 8.582, 16.763], [3.871, 9.848, 6.687], [1.403, 1.709, 10.264], [7.702, 5.45, 6.639], [3.878, 0.199, 9.552], [3.812, 6.766, 10.88], [1.67, 3.067, 11.174], [0.779, 8.749, 12.995], [6.157, 7.751, 11.105], [7.889, 3.553, 10.286], [6.388, 6.367, 6.44], [1.693, 9.675, 13.935], [8.786, 3.986, 9.032], [4.925, 8.612, 6.517], [10.217, 4.451, 9.542], [4.45, 1.598, 9.009], [5.206, 7.167, 7.2], [7.899, 9.717, 10.51], [5.641, 7.363, 8.765], [8.546, 9.056, 5.599], [2.434, 6.531, 11.674], [4.771, 2.083, 7.496], [7.656, 3.997, 5.904], [1.322, 4.192, 9.881], [1.164, 9.407, 5.761], [3.706, 4.853, 8.096], [9.131, 0.048, 6.002], [4.85, 5.065, 9.253], [3.899, 6.18, 7.16], [6.308, 5.14, 14.584], [9.299, 10.493, 7.632], [6.998, 3.946, 11.549], [6.324, 10.232, 12.473], [2.716, 6.014, 13.218], [9.624, 7.906, 7.719], [9.407, 10.397, 11.023], [1.397, 5.487, 11.03], [7.114, 1.167, 12.705], [5.078, 9.977, 10.317], [0.422, 7.996, 5.353], [10.423, 1.176, 10.612], [10.064, 9.542, 12.289], [5.307, 6.467, 10.213], [3.931, 3.467, 7.264], [6.352, 2.299, 7.363], [4.395, 0.877, 6.452], [0.125, 0.099, 5.296], [2.744, 9.601, 5.503], [8.576, 1.028, 12.087], [3.272, 7.494, 17.739], [9.46, 7.758, 6.083], [2.546, 0.556, 10.427], [7.792, 2.586, 6.71], [8.871, 6.288, 5.863], [7.122, 1.354, 14.343], [6.089, 5.268, 11.305], [7.817, 7.081, 13.285], [8.246, 1.367, 5.72], [6.383, 9.353, 11.041], [8.867, 2.793, 7.921], [3.348, 5.963, 17.161], [2.251, 5.004, 8.794], [7.91, 5.144, 8.244], [8.942, 7.447, 14.477], [3.472, 9.816, 8.275], [10.264, 9.443, 9.778], [0.887, 2.267, 19.298], [4.659, 9.219, 20.928], [0.407, 9.3, 24.792], [2.056, 5.912, 21.18], [2.233, 4.358, 19.228], [4.014, 3.424, 15.646], [4.601, 5.786, 20.697], [5.65, 5.802, 24.794], [2.097, 9.217, 21.099], [-0.297, 4.136, 19.119], [0.722, 7.55, 22.975], [8.465, 9.305, 24.742], [8.461, 5.809, 24.749], [4.874, 0.528, 19.102], [-0.636, 2.293, 20.781], [4.502, 0.552, 24.363], [3.252, 4.06, 22.782], [7.094, 5.806, 23.272], [4.609, 7.938, 18.617], [3.59, 7.484, 20.71], [3.252, 0.552, 22.776], [5.978, 4.054, 22.979], [3.178, 3.92, 17.383], [5.976, 0.554, 22.978], [2.225, 7.432, 19.07], [3.208, 5.812, 24.74], [7.439, 5.814, 21.092], [-0.695, 5.811, 21.008], [4.506, 4.054, 24.366], [3.519, 0.54, 20.637], [5.976, 7.554, 22.981], [3.613, 4.046, 20.682], [0.725, 0.552, 22.974], [8.504, 0.554, 22.788], [8.464, 2.304, 24.743], [5.651, 9.304, 24.794], [0.722, 4.056, 22.969], [1.84, 9.302, 23.258], [3.209, 9.305, 24.731], [8.761, 0.58, 20.632], [0.796, 9.334, 19.543], [-0.741, 0.552, 24.369], [8.503, 4.056, 22.789], [4.502, 7.553, 24.367], [-0.277, 7.554, 19.153], [-0.74, 4.053, 24.37], [7.438, 3.625, 19.05], [-0.743, 7.551, 24.373], [-0.635, 9.341, 20.926], [0.406, 5.799, 24.793], [7.326, 9.337, 21.159], [0.407, 2.306, 24.786], [2.114, 0.466, 19.224], [2.134, 2.346, 20.997], [6.109, 2.201, 19.517], [1.842, 5.804, 23.261], [7.092, 9.304, 23.27], [3.209, 2.305, 24.73], [8.667, 4.006, 20.571], [5.65, 2.304, 24.79], [4.692, 2.313, 20.995], [-0.331, 0.509, 18.998], [7.094, 2.304, 23.269], [8.632, 7.585, 20.606], [1.841, 2.305, 23.256], [4.59, 3.457, 18.699], [7.356, 2.243, 21.171], [8.504, 7.551, 22.788], [8.302, 8.586, 15.391], [0.733, 5.811, 19.632], [6.102, 9.345, 19.483], [3.251, 7.552, 22.778], [0.676, 3.91, 13.756], [6.187, 8.948, 14.916], [1.603, 2.694, 17.414], [10.071, 0.452, 15.812], [5.539, 2.381, 15.0], [3.579, 9.105, 14.735], [7.45, 7.938, 19.055], [7.359, 0.528, 19.147], [6.349, 2.541, 12.116], [4.514, 5.592, 13.846], [8.85, 5.828, 14.994], [6.606, 5.793, 17.483], [9.135, 6.937, 10.591], [1.622, 7.928, 11.882]]}, "run_times": ["melt and quench of 2 cells with the learned potential PET-MAD, 64 runs (158 atoms): 2,548 to 8,130 s each on 4 vCPUs (AMD EPYC, Intel Xeon).", "r²SCAN relaxation, 119 runs (158 atoms): 164 to 1,508 s each on 16 vCPUs (AMD EPYC, Intel Xeon).", "HSE06 single point, 3 runs (158 atoms): 474 to 675 s each on 16 vCPUs (AMD EPYC)."]}